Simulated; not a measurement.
{"fragment": "MoO2(acac)2", "formula": "MoC10H14O6", "covered_by": "B*, 27 in the cell, or 16.2 a nm²", "abbreviations": {"acac": "acetylacetonate, C5H7O2"}, "face": "Mo(321)", "about": "Part of a network of reactions for the thermal atomic layer deposition of Mo on itself. The slab was cut from the crystal at rev-vdW-DF2's lattice (a = 3.149 Å), and is 8.2 Å thick, with its lowest 45% of atoms held. It has narrow (110) terraces, between close-packed steps. In rev-vdW-DF2's tests of this slab with Cl, CO and an adatom, a finer k-mesh than the energies' moved an energy of adsorption by up to 0.02 eV (0.9%), a wider cell (where the site was the same) by 0.010 eV (0.5%), and more held layers by 0.007 eV (0.4%), where the percentages are of those energies' mean size.", "method": "Plane-wave PAW DFT in our DFT code. rev-vdW-DF2 made the structures and vibrations, from starts that learned potentials proposed, and r²SCAN+rVV10, optB88-vdW and RPBE are single points on those structures. optB88-vdW is close kin to rev-vdW-DF2, so their agreement shows little. RPBE has no dispersion, so it binds large fragments too weakly, to the slab and to each other. A star marks what is adsorbed. Energies are electronic, with no zero-point energy unless they say so. PET-MAD ran with D3 dispersion. The slab is Mo99, with its lowest 45 atoms held, in a cell of 1.67 nm² by 27.5 Å, with a dipole correction. Its k-mesh is 2×2 shifted for structures and 2×2 shifted for energies, which are extrapolated from a Gaussian smearing of 0.2 eV. Each energy had a search for lower electronic states. rev-vdW-DF2's also tested for a magnet, and the other methods have spin only where it found one. In a bond or a structure the slab's atoms are marked (s) and the layer's (l), and z is from the slab's highest atom under the layer alone. Atoms count as bonded within 1.22 times the sum of their covalent radii plus 0.1 Å, and hollows of different stacking aren't told apart. Wavenumbers are with the slab held still, so by the reduced mass the stretch of a bond to one of its atoms is too low, by up to about half where that atom is much the lighter. The layer is held still too, so the stretch of a heavy atom's bond to one of its light atoms can be several times too low. The layer serves as the surface. Its atoms stay near their places in the lowest arrangement found in which all touch the slab, and none of the slab's moves by over about 1.8 Å. Each energy is taken against that layer alone. Whatever the equation names is added to the whole layer. Whether such a layer would form, or last at a process's temperature, isn't tested here.", "the_layer_alone_in_rev-vdW-DF2": {"copies_by_their_bonds": {"B to 3 Mo": 16, "B to 4 Mo": 10, "B to 1 Mo": 1}, "contacts_of_bonding_length_between_copies": {"B–B": 43}}, "known_errors": ["Against 9 binding energies of H, O and small molecules on Ru, Rh and Ir, derived from measurements, the mean absolute error was 0.33 eV (29% of the mean size) in rev-vdW-DF2, 0.49 (43%) in r²SCAN+rVV10, 0.33 (29%) in optB88-vdW and 0.29 (25%) in RPBE. In rev-vdW-DF2, all of them were too strong. RPBE's error is mostly that of NH₃ and two alkanes, which it binds too weakly or not at all. In rev-vdW-DF2, 7 differences between them of over 0.2 eV (0.61 on average) were 25% off, and 100% had the right sign. So rev-vdW-DF2 missed our pass mark (0.2 eV and 25%, with differences under 50% off and 85% right in sign). Trends between faces are barely tested. No measured case had a halogen, a precursor or a large ligand, or was on Mo or a compound.", "In all 26 whole reactions that were checked against tabulated enthalpies (of metal halides, carbonyls and RuO₄), all four methods put the way from the gaseous precursor to the film too far uphill, by a mean 1.6 to 1.9 eV a molecule (47% to 57% of the mean size). Their spread doesn't show this error, and how it's shared among the steps is unknown.", "That check is of clean faces. Among spectators only two values were checked, water's binding among O on Ru and CO's barrier to burning among O on Rh (with 0.44 of a layer, against the measured 0.5), and the mean absolute error was 0.18 eV (20% of the mean size) in rev-vdW-DF2, 0.33 (37%) in r²SCAN+rVV10, 0.18 (21%) in optB88-vdW and 0.27 (30%) in RPBE. These are too few for a pass.", "A lower arrangement may exist. A fragment that is no step's reactant has seldom had such a start.", "Of 161 random states and tops on covered faces, a search twice as long from another seed found one lower by over 0.1 eV for 29 (18%), by 1.12 eV at most, and only a higher one for 25. It found one for 1 of the 2 that had none.", "In 14 random cases with no spin in the narrower cells, VASP's r²SCAN+rVV10 gave the saddles' heights over their two ends within 0.008 eV of this program's on average (1.0% of their mean size), and 0.04 eV at worst."], "search": "The learned potential PET-MAD relaxed 112 starts, and then 96 changes to the lowest. The starts brought the free molecule down onto the layer, and as that could bond its centre to the surface, 72 more were docked. Another learned potential relaxed the lowest again, with more starts. DFT relaxed 4 of the proposed structures.", "reaction": "MoO2(acac)2(g) → MoO2(acac)2*", "its_energy_eV": {"covered": {"rev-vdW-DF2": -4.17, "r²SCAN+rVV10": -4.85, "optB88-vdW": -4.34, "RPBE": -1.27, "range": "3.58 eV, 98% of their mean size (0.68 eV without RPBE)", "signs": "agree"}, "clean": {"rev-vdW-DF2": -7.17, "r²SCAN+rVV10": -8.0, "optB88-vdW": -6.97, "RPBE": -3.54}}, "rise_from_the_clean_face_eV": {"rev-vdW-DF2": 3.0, "r²SCAN+rVV10": 3.16, "optB88-vdW": 2.63, "RPBE": 2.26, "range": "0.90 eV, 33% of their mean size (0.53 eV without RPBE)", "signs": "agree"}, "in_rev-vdW-DF2": {"bonded": "Mo to 1 Mo; O to 3 Mo (×2)", "bonded_on_the_clean_face": "Mo to 6 Mo; O to 2 Mo (×3); C to 1 Mo; C to 3 Mo; H to 1 Mo; C to 2 Mo; O to 3 Mo", "bonds_to_the_slab_Å": {"Mo1–Mo(s)": [2.79], "O30–Mo(s)": [2.08, 2.09, 2.12], "O31–Mo(s)": [2.1, 2.1, 2.16]}, "own_bonds_Å": {"C2–C6": 1.5, "Mo1–O7": 2.05, "C6–O7": 1.29, "C6–C8": 1.41, "C8–C10": 1.39, "C10–C11": 1.5, "Mo1–O15": 2.01, "C10–O15": 1.3, "C16–C20": 1.5, "Mo1–O21": 2.06, "C20–O21": 1.29, "C20–C22": 1.41, "C22–C24": 1.39, "C24–C25": 1.5, "Mo1–O29": 2.01, "C24–O29": 1.31, "Mo1–O30": 2.11, "Mo1–O31": 2.1}, "bader_charge_e": -1.32, "bader_charges_e": {"Mo1": 2.06, "C2": 0.01, "C6": 0.74, "O7": -1.12, "C8": -0.04, "C10": 0.69, "C11": 0.02, "O15": -1.1, "C16": 0.01, "C20": 0.74, "O21": -1.11, "C22": -0.03, "C24": 0.68, "C25": 0.02, "O29": -1.12, "O30": -1.13, "O31": -1.11}, "work_function_eV": {"the_layer_alone": 5.05, "with_it": 4.04}, "moment_of_the_cell_μB": 1.55, "wavenumbers_cm-1": "35 40 52 61 68 73 91 94 108 109 119 121 136 158 168 172 180 200 209 232 252 257 282 288 308 334 353 404 413 440 446 455 472 479 492 518 525 558 578 629 631 651 663 770 781 919 923 929 934 992 994 999 1003 1008 1009 1010 1011 1162 1169 1263 1268 1320 1341 1344 1344 1350 1350 1395 1398 1413 1414 1416 1418 1427 1429 1469 1478 1516 1521 2927 2929 2936 2938 2995 2995 2997 3003 3044 3047 3047 3051 3109 3109", "structure_Å": "Mo1 0.00 0.00 2.59; C2 -3.14 2.87 3.68; H3 -2.59 3.66 3.15; H4 -3.13 3.09 4.76; H5 -4.19 2.87 3.35; C6 -2.50 1.54 3.43; O7 -1.27 1.54 3.04; C8 -3.22 0.35 3.67; H9 -4.29 0.42 3.86; C10 -2.60 -0.90 3.79; C11 -3.37 -2.14 4.07; H12 -3.31 -2.80 3.18; H13 -2.92 -2.70 4.90; H14 -4.43 -1.94 4.28; O15 -1.31 -1.06 3.69; C16 2.93 -3.07 3.67; H17 2.41 -3.82 3.06; H18 2.79 -3.32 4.73; H19 4.00 -3.10 3.45; C20 2.36 -1.70 3.42; O21 1.17 -1.66 2.93; C22 3.10 -0.56 3.78; H23 4.15 -0.71 4.04; C24 2.56 0.71 3.95; C25 3.40 1.87 4.38; H26 2.92 2.40 5.20; H27 4.41 1.56 4.66; H28 3.48 2.58 3.53; O29 1.30 0.99 3.77; O30 -1.03 -0.83 0.95; O31 1.41 0.30 1.06; Mo(s) -0.28 0.85 -0.05; Mo(s) -0.52 -2.06 -0.70; Mo(s) -2.81 -0.36 -0.03; Mo(s) 1.98 -0.79 -0.64; Mo(s) 2.04 2.17 0.17"}, "notes": ["MoO2(acac)2* is bound differently on the clean face (Mo to 6 Mo; O to 2 Mo (×3); C to 1 Mo; C to 3 Mo; H to 1 Mo; C to 2 Mo; O to 3 Mo), so the two faces' values are of unlike states."], "doubts": ["Some of these results are doubtful; see the notes after them."], "notes_on_the_results": {"doubts": ["In rev-vdW-DF2 1 of 5 starts of MoO2(acac)2* on the clean face didn't stay as they were. The lowest of those became MoO(acac)2* + O*, 1.25 eV above the given state, which may be short-lived."]}, "run_times": ["a search for a fragment's layers with the learned potential PET-MAD (139 atoms): 2,822 s on 16 vCPUs (AMD EPYC).", "anneals by molecular dynamics, and relaxations with a learned potential, and not DFT (126 atoms): 32 s on one shared H100.", "relaxations with a learned potential, and not DFT, 2 runs (126 to 157 atoms): 2 to 32 s each on one shared H100.", "rev-vdW-DF2 relaxation of a slab in our DFT code, 8 runs (126 to 157 atoms): 224 to 2,138 s each on 16 vCPUs (AMD EPYC, Intel Xeon).", "rev-vdW-DF2 single point on a slab in our DFT code, with a search for lower electronic states, 5 runs (126 to 157 atoms): 117 to 1,148 s each on 16 vCPUs (AMD EPYC, Intel Xeon).", "a search for a fragment's poses with the learned potential PET-MAD (157 atoms): 2,866 s on 16 vCPUs (AMD EPYC).", "r²SCAN+rVV10 single point on a slab in our DFT code, with a search for lower electronic states, 2 runs (126 to 157 atoms): 927 to 4,130 s each on 16 vCPUs (AMD EPYC, Intel Xeon).", "optB88-vdW single point on a slab in our DFT code, with a search for lower electronic states, 2 runs (126 to 157 atoms): 208 to 1,536 s each on 16 vCPUs (Intel Xeon).", "RPBE single point on a slab in our DFT code, with a search for lower electronic states, 2 runs (126 to 157 atoms): 110 to 718 s each on 16 vCPUs (AMD EPYC, Intel Xeon).", "rev-vdW-DF2 force constants of an adsorbate by finite differences in our DFT code, 6 runs (157 atoms): 2,022 to 9,150 s each on 16 vCPUs (AMD EPYC, Intel Xeon)."]}